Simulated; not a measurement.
{"formula": "Mn2SCl2", "space_group": "P-3m1", "property": "band gap", "method": {"name": "HSE06, without phonons or spin–orbit coupling", "program": "dft", "known_error": "We have no test on such magnets, and in our tests on 44 magnetic insulators of 3d metals HSE06 missed the measured gap by 0.7 eV on average."}, "notes": ["Excitations within a partly filled d shell can absorb light far below this gap.", "The remaining notes are on the crystal's structure and ground state.", "r²SCAN+rVV10 can choose the wrong magnetic order, or give one to a crystal that really has none."], "values": {"band_gap_eV": 3.8, "gap_type": "indirect", "valence_top_at": "A", "conduction_bottom_at": "M", "least_direct_gap_eV": 4.21, "least_direct_gap_at": "M"}, "structure": {"cell": {"a": 3.656, "c": 8.764}, "sites": [["Mn", "2d", "1/3", "2/3", 0.169], ["S", "1a", 0, 0, 0], ["Cl", "2d", "1/3", "2/3", 0.6722]], "relaxed_in": "r²SCAN+rVV10", "starting_structure": "a calculated one from the Alexandria database"}, "ground_state": {"method": "r²SCAN+rVV10", "program": "dft", "energy_above_hull_meV_per_atom": 10, "band_gap_eV": 2.44, "magnetic_order": "antiferromagnetic"}, "run_times": {"this_property": ["HSE06 single point with band energies (5 atoms, 72 k-points, bands at 1 k-point, spin-polarised): 14 s on 16 vCPUs (AMD EPYC)."]}}